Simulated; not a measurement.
{"material": "amorphous La₈₀Al₁₃Hf₇ oxide", "family": "amorphous high-κ oxides", "design": {"base": "La", "second": "Hf", "second_percent": 7, "third": "Al", "third_percent": 13, "fourth": null, "fourth_percent": 0, "nitrogen": 0}, "nominal_atomic_percent": {"Al": 5.13, "Hf": 2.76, "La": 31.56, "O": 60.55}, "method": "The learned potential PET-MAD-S 1.6 cooled 6 melts of about 98 atoms (starting temperature 3500 to 4000 K) at 77 to 88 K/ps, with its pressure corrected to DFT's, to 45% of their starting temperature, and then to 300 K in a few ps. r²SCAN+rVV10 then relaxed each glass's atoms and volume at 0 K. Springs kept the hot anions from pairing. So fast a quench leaves more disorder than a real glass has, and the composition may really crystallise or unmix. VASP then calculated the cells in r²SCAN+rVV10 at one k-point, without spin. A cell counts as relaxed if no force is over 0.15 eV/Å. A learned potential proposes how the ions follow a strain or a field, and directions in which it slides are pinned. That can leave one cell's modulus a fifth too high. The moduli are Voigt's averages, an upper bound. Neighbours are counted within 1.32 times the cation's usual distance to its three nearest anions, and their means are over the cations. The mean bond length averages each kind of bond's median. The formation energy is from the elements' crystals and molecules, whose runs had their own cutoff and k-meshes, with no correction. The electrons' responses are plain r²SCAN's. The spectrum is of independent electrons on a finer mesh, with the empty bands raised by HSE06's shift. Tauc's line is fitted where α is 30,000 to 200,000 per cm, and no gap is given where it ends well below the cells' lowest transitions. The index is at 633 nm, from ε∞ in a finite field, with that spectrum's dispersion.", "check_against_measurements": {"summary": "Against measurements on dense films and bulk glasses of oxides and oxynitrides, this method's mean error, and its root-mean-square error in a change, were: density 1% low and 5% (45 cases); Young's modulus 18% low and 21% (29 cases); index 1% high and 3% (34 cases); dielectric constant κ 3% low and 37% (76 cases); Tauc gap 13% low and 23% (31 cases, and 1 with no value). Over amorphous materials of all sorts, they were 1% high and 2% for 50 bond lengths, and 1% high and 13% for 53 coordination numbers. No formation energy or thermal conductivity was compared.", "properties": {"density": {"bar": "met", "least_change_taken_as_resolved": "12%"}, "Young's modulus": {"bar": "missed, with an error in a change of 21% (23% among films), against a bar of 11% and 64% for predicting no change", "least_change_taken_as_resolved": "26%"}, "refractive index": {"bar": "missed, with an error in a change of 4.1% among films, against a bar of 3.5% and 19% for predicting no change", "least_change_taken_as_resolved": "7%"}, "dielectric constant κ": {"bar": "missed, with an error in a change of 37% (45% among films), against a bar of 15% and 90% for predicting no change", "least_change_taken_as_resolved": "57%"}, "Tauc gap": {"bar": "missed, with an error in a change of 23%, against a bar of 9% and 39% for predicting no change", "least_change_taken_as_resolved": "26%"}, "mean bond length": {"bar": "missed, with an error in a change of 2.7% among films, against a bar of 2% and 22% for predicting no change", "least_change_taken_as_resolved": "4%"}, "mean coordination number": {"bar": "missed, with an error in a change of 13% (15% among films), against a bar of 10% and 69% for predicting no change", "least_change_taken_as_resolved": "17%"}}}, "known_limit": "In the comparison with measurements, five of nine films with much La or Zr had a calculated κ of 1.6 to 1.8 times the measured one, though two of LaLuO₃ had a third too little. So a rise in κ that comes from adding either may not be real.", "density_g_per_cm3": {"mean": 6.217, "standard_error": 0.03, "cells": 6}, "youngs_modulus_gpa": {"mean": 89.904, "standard_error": 2.058, "cells": 6}, "refractive_index": {"mean": 2.047, "standard_error": 0.008, "cells": 4}, "static_dielectric_constant": {"mean": 24.582, "standard_error": 0.917, "cells": 4}, "tauc_gap_ev": {"mean": 5.138, "standard_error": 0.038, "cells": 4}, "mean_coordination": {"mean": 6.206, "standard_error": 0.043, "cells": 6}, "mean_bond_length_angstrom": {"mean": 2.38, "standard_error": 0.007, "cells": 6}, "formation_energy_ev_per_atom": {"mean": -3.646, "standard_error": 0.004, "cells": 6}, "reuss_lower_bound_on_youngs_modulus_gpa": 84.091, "neighbours": {"Al": {"O": {"number": 4.067, "median_distance_angstrom": 1.768}}, "Hf": {"O": {"number": 5.882, "median_distance_angstrom": 2.084}}, "La": {"O": {"number": 6.581, "median_distance_angstrom": 2.465}}, "O": {"Al": {"number": 0.341, "median_distance_angstrom": 1.768}, "Hf": {"number": 0.279, "median_distance_angstrom": 2.084}, "La": {"number": 3.419, "median_distance_angstrom": 2.465}}}, "spectrum": {"note": "Near and below the gap it includes the defect states that so fast a quench leaves.", "photon_energy_ev": [4.1, 4.6, 5.1, 5.6, 6.1, 6.6, 7.1, 7.6, 8.1], "epsilon_2": [0.0, 0.0, 0.034, 0.321, 1.233, 2.806, 4.624, 4.982, 4.614]}, "notes_on_the_results": {"remarks": ["HSE06's highest filled and lowest empty levels at Γ, which may be a defect's, lie 4.99, 4.83, 5.15, 4.80 eV apart in the cells. It puts the six levels on each side of the gap 1.09 eV further apart, on average, than r²SCAN does.", "Tauc's line is fitted to the cells' mean r²SCAN spectrum of independent electrons, raised by that much, where α is 30,000 to 200,000 cm⁻¹. α first reaches 10,000 cm⁻¹ at 5.35 eV and 100,000 cm⁻¹ at 5.95 eV.", "The cells' own indices are 2.054, 2.032, 2.065, 2.037, and those cells' mean density is 6.212 g/cm³."]}, "run_times": ["melt and quench on the learned potential PET-MAD-S 1.6 (with VASP's single points, to correct its pressure), 6 runs (96 to 99 atoms): 6,601 to 13,458 s each on 4 vCPUs (AMD EPYC).", "r²SCAN+rVV10 relaxation in VASP, 6 runs (96 to 99 atoms): 644 to 2,535 s each on 16 vCPUs (AMD EPYC, Intel Xeon).", "r²SCAN response to a field in VASP, 4 runs (96 to 99 atoms): 1,674 to 3,567 s each on 16 vCPUs (AMD EPYC, Intel Xeon).", "r²SCAN+rVV10 force constants in VASP, 4 runs (96 to 99 atoms): 816 to 1,522 s each on 16 vCPUs (Intel Xeon).", "r²SCAN+rVV10 elastic constants in VASP, 6 runs (96 to 99 atoms): 1,346 to 3,901 s each on 16 vCPUs (AMD EPYC, Intel Xeon).", "HSE06 levels in VASP, 4 runs (96 to 99 atoms): 327 to 463 s each on 16 vCPUs (AMD EPYC, Intel Xeon).", "r²SCAN optical spectrum in VASP, 4 runs (96 to 99 atoms): 1,166 to 1,642 s each on 16 vCPUs (AMD EPYC, Intel Xeon)."]}